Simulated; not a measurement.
{"title": "Next cycle's ligand exchange, on β-Si₃N₄(0001) with 6.0 NH₂ and 6.0 NH per nm²: first AlMe₃ monomer binds at N–H and loses Me as CH₄; then NH₃ replaces the grafted group's Me with NH₂, releasing CH₄ (twice); and in this step AlCl₃ monomer binds at the grafted group's N–H and loses Cl as HCl", "sort": "next cycle's ligand exchange", "process": "Steps of this sort occur in a precursor's half-cycle of atomic layer deposition. These molecules and this surface are one of many combinations that were calculated for comparison, and need not be a working process.", "equation": "Al–N–H* + AlCl₃ → Al–N–AlCl₂* + HCl", "notation": "A star marks what is bound to the surface. The atoms before a grafted atom count the surface's hydrogens that its ligands have taken, and it may be bonded to more. Me is methyl. AlCl₃ arrives as a monomer. Such compounds can form dimers or chains, and the energies leave out what it takes to part those.", "surface": "β-Si₃N₄(0001) with 6.0 NH₂ and 6.0 NH per nm², carrying the product of N–H* + AlMe₃ → N–AlMe₂* + CH₄, and then of N–AlMe₂* + NH₃ → N–AlMe(NH₂)* + CH₄, and then of N–AlMe(NH₂)* + NH₃ → N–Al(NH₂)₂* + CH₄. Its Al atom is bonded to one N and two NH₂ of the face's own", "molecules": ["AlMe₃, trimethylaluminium (TMA)", "NH₃, ammonia", "AlCl₃, aluminium trichloride", "HCl, hydrogen chloride"], "series": [{"series": "on β-Si₃N₄(0001) with 6.0 NH₂ and 6.0 NH per nm²: first AlMe₃ monomer binds at N–H and loses Me as CH₄; then NH₃ replaces the grafted group's Me with NH₂, releasing CH₄ (twice); and in this step MCl₃ binds at the grafted group's N–H and loses Cl as HCl", "what_changes": "the central atom M", "here": "Al (monomer)"}, {"series": "on β-Si₃N₄(0001) with 6.0 NH₂ and 6.0 NH per nm²: first AlMe₃ monomer binds at N–H and loses Me as CH₄; then NH₃ replaces the grafted group's Me with NH₂, releasing CH₄ (twice); and in this step AlL₃ binds at the grafted group's N–H and loses L as HL", "what_changes": "the ligand L", "here": "Cl (monomer)"}, {"series": "on β-Si₃N₄(0001) with 6.0 NH₂ and 6.0 NH per nm², at a grafted M–NH₂: AlCl₃ monomer binds at N–H and loses Cl as HCl", "what_changes": "the hydroxide or amide that is grafted beneath", "here": "Al(NH₂)₂"}], "method": {"slab": "The slab was cut from the bulk crystal, with five atomic planes. Its lowest layers are held at the bulk's places, and their cut bonds are capped with H. Its top was annealed with the learned potential PET-MAD-S 1.6, and r²SCAN+rVV10 then chose among several forms. The cell has r²SCAN+rVV10's own lattice constants. The crystal's own narrow channels run straight through the slab, to its held back. For this record DFT relaxed all but the 60 held atoms of the slab's 165 (AlSi₄₅N₇₁H₄₈), in a periodic cell of 13.16 by 13.16 Å at 120° (1.50 nm²) that is 25 Å high. Any DFT that went into making the slab beforehand, as for its lattice constants, was done in our DFT code, another plane-wave PAW code.", "dft": "Plane-wave PAW DFT in VASP 6.6.1, with a cutoff of 500 eV, the Γ point alone, Gaussian smearing of 0.01 eV and a dipole correction. Each gas is one molecule in a box, at the same cutoff. The PAW datasets are VASP's Al, Cl_h, H_GW, N_GW_new and Si, whose projectors are applied in real space on slabs. Structures were converged on r²SCAN+rVV10's own forces, to 0.03 eV/Å unless a doubt says otherwise, by our optimiser, in which a learned potential only chooses the next point. Each energy is then a single point from a fresh start, with its total moment held at a whole number. Where a closed shell on a slab had orbitals that polarise easily, or a narrow gap, a start with opposed moments was tried too, and a triplet if that won, if the gap was narrow or, in r²SCAN+rVV10, if one atom had filled and empty levels close together. A molecule with a small gap was tried at other total moments. Other methods began from r²SCAN+rVV10's moments, and on a slab kept an open shell's total. The lowest state is given, and that search can miss a lower one. The values in HSE06-D3(BJ), rev-vdW-DF2 and RPBE are such single points on r²SCAN+rVV10's structures, and not those methods' own minima or saddles. RPBE has no dispersion term, so can put a state that dispersion binds, as it does a large adsorbed molecule, far too high. Short launches in RPBE start each run, seed its spins, and print the charges of r²SCAN+rVV10's orbitals, which they then hold still. Their energies and forces, of which VASP can warn, aren't used.", "search": "Paths were searched with the potential PET-MAD (PET-MAD-S 1.6, learned from r²SCAN without spin), with D3(BJ) added. From 14 choices of reacting atoms it relaxed 258 poses with the bonds half made, tried to climb from 49 of them to saddles, and drove the bonds from 20 other starts, and found 35 paths, repeats included. The choices were of these sorts: at an NH₂ bonded to one Al, with that group's own hydrogen; at an NH₂ bonded to one Al, with the proton brought to an NH₂ bonded to one Si; at an NH₂ bonded to one Al, with the proton brought to an NH bonded to two Si; at an NH₂ bonded to one Al, with the proton brought to an NH₂ bonded to one Al. A second learned potential made 152 further searches for saddles and relaxed 200 poses of the adsorbed gas. The path that is given began as the second potential's proposal. 6 of the lowest paths were then tried in DFT. The record gives one that runs downhill from the gas if there is one, and otherwise the lowest, preferring those without side reactions. Each saddle has a negative curvature in DFT, and was followed down on both sides. A lower path, or another reaction altogether, may exist. Any barrier between the gas and the path's start wasn't searched for in DFT.", "zero_point_terms": "They are harmonic, from the vibrations of 12 atoms at and around the reacting bonds, with all the others held. Each is for r²SCAN+rVV10's own states, and needn't suit a method whose value is between others. DFT's are from central differences of 0.03 Å, which soften the turning of an X–H, so that a free H₂'s or HF's reads up to about 200i cm⁻¹. "}, "known_errors": ["This sort of step missed our check against measurements. Against 4 measured apparent activation energies, of silanes with silica's OH and of water with Al–CH₃, with zero-point terms added, r²SCAN+rVV10 was off by 0.27 eV on average (31% of their mean size), and too low in 2. On the same structures the error was 0.26 eV (30%) in HSE06-D3(BJ), 0.28 eV (33%) in rev-vdW-DF2, 0.48 eV (56%) in RPBE. Of 5 differences over 0.3 eV between those cases, r²SCAN+rVV10 had the right sign in 3, and was off by 0.45 eV (55%) on average. One reference was measured in supercritical CO₂, and one is our slope through two measured rates. No barrier of a metal precursor, or on a nitride, was checked. As a rough test of energies, one molecule's ligand exchanges in r²SCAN+rVV10 released this share of a whole cycle's measured heat, which includes the film's condensation: 72% for Al₂O₃. These checks, and any counts of repeated searches, are from calculations in our DFT code, another code. On our DFT code's structures for 81 cases, VASP's barriers and energies differed from that code's by a mean 0.016 eV in r²SCAN+rVV10 (1.4% of their mean size), by 0.009 eV or less in HSE06-D3(BJ) and RPBE (under 1%), and by 0.031 eV in rev-vdW-DF2 (3%). In the 38 quickest of 64 cases that were repeated whole, r²SCAN+rVV10's values differed by a median 0.013 eV (1%). But three of those searches ended with another path or site, and had values up to fourfold, or 1.5 eV, apart.", "In 97 random steps of this kind, searched with one potential, a second search with twice the tries found a path more than 0.1 eV lower, or one with no barrier, in 16, where barriers averaged 0.9 eV. Three slower ones hadn't ended, and neither search can find a mechanism that wasn't among its routes.", "In our DFT code, a finer k-mesh moved barriers and reaction energies by under 0.01 eV on average (under 1%), and by 0.17 eV at most.", "Energies are electronic ones, extrapolated to no smearing, with no zero-point, thermal or entropy terms and no spin–orbit coupling. They hold for this slab and coverage, and the slab's size wasn't varied for this case."], "reacting_bonds": {"site_and_mechanism": "at an NH₂ bonded to one Al, with the proton brought to an NH₂ bonded to one Si", "bonds_to_form": ["Al166–N158"], "bonds_to_break": ["N158–H161", "Al166–Cl168"], "pairs_that_the_search_drew_together": ["H161–Cl168", "H161–N141"]}, "outcome": "Two saddles were found on the path. The path's largest rise is from the adsorbed complex to the products apart.", "values": [{"quantity": "barrier", "definition": "The energy of saddle 2 less that of the adsorbed complex. It's the path's largest rise from a minimum to a later saddle. The path itself starts 0.09 eV above the latter, and no barrier between those two was calculated.", "eV": {"r²SCAN+rVV10": 0.91, "HSE06-D3(BJ)": 0.91, "rev-vdW-DF2": 0.83, "RPBE": 1.01}, "agreement": "The slab's 3 methods with dispersion span 0.08 eV, or 9% of r²SCAN+rVV10's value.", "zero_point_term_to_add_eV": {"r²SCAN+rVV10": -0.1}}, {"quantity": "saddle's energy from the gas", "definition": "The energy of saddle 2 less that of the reactants apart. It's negative where the saddle lies below the gas's level.", "eV": {"r²SCAN+rVV10": -1.88, "HSE06-D3(BJ)": -1.99, "rev-vdW-DF2": -1.76, "RPBE": -0.86}, "agreement": "The slab's 3 methods with dispersion agree on the sign, and span 0.23 eV, or 12% of r²SCAN+rVV10's value. RPBE, without dispersion, has the same sign as r²SCAN+rVV10.", "zero_point_term_to_add_eV": {"r²SCAN+rVV10": -0.07}}, {"quantity": "reverse barrier, out of an earlier well", "definition": "The energy of saddle 1 less that of intermediate 1. It's the largest such rise on the way back from the path's end. Intermediate 1 comes before the step's own change is complete, and from the path's end back to it the largest rise is only 0.05 eV in r²SCAN+rVV10.", "eV": {"r²SCAN+rVV10": 0.18, "HSE06-D3(BJ)": 0.19, "rev-vdW-DF2": 0.19, "RPBE": 0.17}, "agreement": "The slab's 3 methods with dispersion span 0.01 eV, or 6% of r²SCAN+rVV10's value.", "zero_point_term_to_add_eV": {"r²SCAN+rVV10": 0.0}}, {"quantity": "largest rise", "definition": "Each method's own largest rise from one state to a later one, between the reactants and the products, among the states that it calculated. In r²SCAN+rVV10 it's from the adsorbed complex to the products apart.", "eV": {"r²SCAN+rVV10": 1.79, "HSE06-D3(BJ)": 1.75, "rev-vdW-DF2": 1.67, "RPBE": 1.36}, "agreement": "The slab's 3 methods with dispersion span 0.12 eV, or 7% of r²SCAN+rVV10's value.", "zero_point_term_to_add_eV": {"r²SCAN+rVV10": -0.14}}, {"quantity": "adsorption energy", "definition": "The energy of the adsorbed complex less that of the reactants apart. It's negative where the gas binds, before it reacts. Only places near the reacting sites were searched.", "eV": {"r²SCAN+rVV10": -2.79, "HSE06-D3(BJ)": -2.89, "rev-vdW-DF2": -2.59, "RPBE": -1.87}, "agreement": "The slab's 3 methods with dispersion agree on the sign, and span 0.30 eV, or 11% of r²SCAN+rVV10's value. RPBE, without dispersion, has the same sign as r²SCAN+rVV10.", "zero_point_term_to_add_eV": {"r²SCAN+rVV10": 0.03}}, {"quantity": "reaction energy", "definition": "The energy of the products apart less that of the reactants apart. It's negative where the step releases energy. The surface after was relaxed from this path's end, and may not be in its lowest form.", "eV": {"r²SCAN+rVV10": -1.0, "HSE06-D3(BJ)": -1.14, "rev-vdW-DF2": -0.92, "RPBE": -0.51}, "agreement": "The slab's 3 methods with dispersion agree on the sign, and span 0.22 eV, or 22% of r²SCAN+rVV10's value. RPBE, without dispersion, has the same sign as r²SCAN+rVV10.", "zero_point_term_to_add_eV": {"r²SCAN+rVV10": -0.11}}, {"quantity": "reaction energy to the lowest product found", "definition": "The same equation's energy, to the lowest product of a separate search over sites and conformers, which a learned potential proposed and DFT relaxed. No path to that product was calculated. This case's series take this value. Its route or site, before it relaxed: at an NH₂ on Al, with the protons on and beside the graft free to move. In it N150 is bonded to H156, Si93 and Al157; H153 is bonded to N158; N158 is bonded to H160, H153, Al166 and Al157; Al166 is bonded to N158, N162, Cl167 and Cl169.", "eV": {"r²SCAN+rVV10": -1.5, "HSE06-D3(BJ)": -1.64, "rev-vdW-DF2": -1.36, "RPBE": -1.06}, "agreement": "The slab's 3 methods with dispersion agree on the sign, and span 0.28 eV, or 19% of r²SCAN+rVV10's value. RPBE, without dispersion, has the same sign as r²SCAN+rVV10."}, {"quantity": "reaction energy before anything leaves", "definition": "The energy of the path's end less that of the reactants apart. At the path's end the acid is a salt, with its proton on N141, 3.3 Å from the halide.", "eV": {"r²SCAN+rVV10": -1.92, "HSE06-D3(BJ)": -2.05, "rev-vdW-DF2": -1.8, "RPBE": -0.92}, "agreement": "The slab's 3 methods with dispersion agree on the sign, and span 0.25 eV, or 13% of r²SCAN+rVV10's value. RPBE, without dispersion, has the same sign as r²SCAN+rVV10.", "zero_point_term_to_add_eV": {"r²SCAN+rVV10": 0.02}}, {"quantity": "desorption energy of what leaves", "definition": "The energy of the products apart less that of the path's end. It includes the surface's relaxation afterwards, and no barrier to it was searched for. At the path's end the acid is a salt, with its proton on N141, 3.3 Å from the halide.", "eV": {"HSE06-D3(BJ)": 0.91, "rev-vdW-DF2": 0.88, "RPBE": 0.4}, "zero_point_term_to_add_eV": {"r²SCAN+rVV10": -0.13}}], "rate_constants": {"about": "log₁₀ of rates in s⁻¹ over one saddle at one site, by harmonic transition-state theory. Each takes its method's energies, and r²SCAN+rVV10's quantum vibrations of the atoms that the zero-point terms cover, with those under 50 cm⁻¹ raised to that. The spread is that of the methods with dispersion. It isn't the whole error, since tunnelling, other paths, anharmonic motion and the other atoms' entropy are left out. None is given where a barrier is too low for the theory, or from a molecule that the method binds by under 3kT. They haven't been checked against measurements, and aren't rates of growth or etching.", "tables": [{"of": "From the adsorbed complex over saddle 2. The molecule can desorb instead, so this doesn't rank gases by how readily they react. The products lie above this saddle, so the whole step can be far slower.", "rates": [{"celsius": 100, "log10_per_second": {"r²SCAN+rVV10": 1.5, "HSE06-D3(BJ)": 1.6, "rev-vdW-DF2": 2.6, "RPBE": 0.1}, "spread_in_decades": 1.1}, {"celsius": 200, "log10_per_second": {"r²SCAN+rVV10": 3.8, "HSE06-D3(BJ)": 3.8, "rev-vdW-DF2": 4.6, "RPBE": 2.7}, "spread_in_decades": 0.8}, {"celsius": 300, "log10_per_second": {"r²SCAN+rVV10": 5.3, "HSE06-D3(BJ)": 5.3, "rev-vdW-DF2": 6.0, "RPBE": 4.3}, "spread_in_decades": 0.7}, {"celsius": 400, "log10_per_second": {"r²SCAN+rVV10": 6.3, "HSE06-D3(BJ)": 6.3, "rev-vdW-DF2": 6.9, "RPBE": 5.5}, "spread_in_decades": 0.6}]}, {"of": "Backwards from intermediate 1 over saddle 1.", "rates": [{"celsius": 100, "log10_per_second": {"r²SCAN+rVV10": 9.8, "HSE06-D3(BJ)": 9.6, "rev-vdW-DF2": 9.7, "RPBE": 9.9}, "spread_in_decades": 0.2}, {"celsius": 200, "log10_per_second": {"r²SCAN+rVV10": 10.3, "HSE06-D3(BJ)": 10.2, "rev-vdW-DF2": 10.2, "RPBE": 10.5}, "spread_in_decades": 0.1}, {"celsius": 300, "log10_per_second": {"r²SCAN+rVV10": 10.7, "HSE06-D3(BJ)": 10.6, "rev-vdW-DF2": 10.6, "RPBE": 10.8}, "spread_in_decades": 0.1}, {"celsius": 400, "log10_per_second": {"r²SCAN+rVV10": 11.0, "HSE06-D3(BJ)": 10.9, "rev-vdW-DF2": 10.9, "RPBE": 11.0}, "spread_in_decades": 0.1}]}]}, "notes": ["In the search for the lowest product the protons around the graft could move. So its bridging N usually keeps both its H atoms, with a neighbouring group having lost one instead, and the graft can gain a further bond to the surface. The equation shows neither.", "HSE06-D3(BJ)'s exact exchange is on VASP's coarser grid (PRECFOCK = Fast). "], "states": {"about": "All of these are r²SCAN+rVV10's, unless a key names another method. An atom's number is its place in the cell, and a bonded neighbour is any atom within about 1.3 times the sum of the covalent radii, which at a saddle can be a mere contact. Energies count from the surface before the step, with any arriving gas far away. An imaginary wavenumber is from DFT's curvature along a direction that the optimiser's model gave, so its size is roughly a lower limit. Stiff vibrations are the harmonic ones above 1300 cm⁻¹, of the atoms around the reacting bonds alone. A slab's gap and edges are those of the whole thin slab at its k-points, surface states and underside included, so they aren't the material's own. Where a molecule has no bound empty level, its LUMO is a state of its box. The dipole is the whole cell's, and is positive where its positive end is on top. Bader's charges are from VASP's smooth valence density, in basins that critic2 found, and in tests lay up to 0.23 e from those of our DFT code (about 6% of Si's, and 10% of H's). ", "in_order": [{"state": "the surface before the step", "is": "a minimum", "lengths_Å": {"N158–H161": 1.02, "H161–N141": 3.13}, "stiff_vibrations_per_cm": [1573, 1628, 3327, 3444, 3508, 3515], "bonded_neighbours_Å": {"N141": "H146 1.02, H159 1.02, Si88 1.71", "N158": "H160 1.02, H161 1.02, Al157 1.86", "H161": "N158 1.02"}, "bader_charges_e": {"N141": -1.7, "N158": -1.52, "H161": 0.38}, "gap_eV": {"r²SCAN+rVV10": 3.64, "HSE06-D3(BJ)": 4.17}, "band_edges_from_the_vacuum_eV": {"r²SCAN+rVV10": {"highest_filled": -4.43, "lowest_empty": -0.8}, "HSE06-D3(BJ)": {"highest_filled": -5.02, "lowest_empty": -0.85}}, "dipole_e_Å": 0.59}, {"state": "the arriving gas", "is": "a molecule of AlCl₃", "lengths_Å": {"Al166–Cl168": 2.06}, "bonded_neighbours_Å": {"Al166": "Cl169 2.06, Cl168 2.06, Cl167 2.06", "Cl168": "Al166 2.06"}, "bader_charges_e": {"Al166": 2.36, "Cl168": -0.79}, "homo_lumo_gap_eV": {"r²SCAN+rVV10": 6.52, "HSE06-D3(BJ)": 7.16}}, {"state": "the adsorbed complex", "is": "a minimum off the path, the lowest that was found with the gas whole, which may lie at another site", "energy_eV": -2.79, "lengths_Å": {"Al166–Cl168": 2.11, "Al166–N162": 1.91, "Al166–H165": 2.35}, "stiff_vibrations_per_cm": [1578, 1627, 3350, 3437, 3514, 3528], "bonded_neighbours_Å": {"N162": "H165 1.02, H164 1.04, Al166 1.91, Al157 1.95", "H165": "N162 1.02", "Al166": "N162 1.91, Cl168 2.11, Cl169 2.15, Cl167 2.15", "Cl168": "Al166 2.11"}, "bader_charges_e": {"N162": -1.74, "H165": 0.43, "Al166": 2.4, "Cl168": -0.82, "sum over the atoms from the gas": -0.06}, "gap_eV": {"r²SCAN+rVV10": 3.99, "HSE06-D3(BJ)": 4.6}, "dipole_e_Å": -0.64, "other_bonds_since_the_reactants": "N162–Al166 formed"}, {"state": "the path's start", "is": "a minimum", "energy_eV": -2.7, "lengths_Å": {"Al166–N158": 2.0, "N158–H161": 1.02, "Al166–Cl168": 2.28, "H161–Cl168": 2.72, "H161–N141": 1.86}, "other_bonds_since_the_reactants": "N162–Al166 formed"}, {"state": "saddle 1", "is": "a saddle", "energy_eV": -2.28, "lengths_Å": {"Al166–N158": 1.92, "N158–H161": 1.03, "Al166–Cl168": 3.16, "H161–Cl168": 2.19, "H161–N141": 2.42}, "angles_deg": {"H161–N158–Al166": 102, "Cl168–Al166–N158": 68}, "stiff_vibrations_per_cm": [1566, 1574, 3201, 3279, 3505, 3526], "bonded_neighbours_Å": {"N141": "H146 1.01, H159 1.03, Si88 1.72", "N158": "H160 1.02, H161 1.03, Al157 1.90, Al166 1.92", "H161": "N158 1.03", "Al166": "N158 1.92, N162 1.97, Cl169 2.11, Cl167 2.14", "Cl168": "none"}, "bader_charges_e": {"N141": -1.71, "N158": -1.75, "H161": 0.5, "Al166": 2.4, "Cl168": -0.8}, "gap_eV": {"r²SCAN+rVV10": 4.03, "HSE06-D3(BJ)": 4.7}, "dipole_e_Å": -0.82, "other_bonds_since_the_reactants": "N162–Al166 formed"}, {"state": "intermediate 1", "is": "a minimum", "energy_eV": -2.46, "lengths_Å": {"Al166–N158": 1.9, "N158–H161": 1.05, "Al166–Cl168": 3.95, "H161–Cl168": 1.98, "H161–N141": 2.78}, "stiff_vibrations_per_cm": [1564, 1579, 2859, 3264, 3509, 3528], "bonded_neighbours_Å": {"N141": "H146 1.01, H159 1.03, Si88 1.73", "N158": "H160 1.02, H161 1.05, Al166 1.90, Al157 1.92", "H161": "N158 1.05", "Al166": "N158 1.90, N162 1.93, Cl167 2.09, Cl169 2.14", "Cl168": "none"}, "bader_charges_e": {"N141": -1.66, "N158": -1.79, "H161": 0.51, "Al166": 2.4, "Cl168": -0.79}, "gap_eV": {"r²SCAN+rVV10": 3.95, "HSE06-D3(BJ)": 4.6}, "dipole_e_Å": -0.64, "other_bonds_since_the_reactants": "N162–Al166 formed"}, {"state": "saddle 2", "is": "a saddle", "energy_eV": -1.88, "lengths_Å": {"Al166–N158": 1.88, "N158–H161": 1.37, "Al166–Cl168": 4.37, "H161–Cl168": 3.4, "H161–N141": 1.24}, "angles_deg": {"H161–N158–Al166": 125, "Cl168–Al166–N158": 74}, "imaginary_wavenumber_per_cm": 798, "stiff_vibrations_per_cm": [1520, 1536, 1721, 2589, 3388, 3466], "bonded_neighbours_Å": {"N141": "H146 1.02, H159 1.07, H161 1.24, Si88 1.77", "N158": "H160 1.03, Al166 1.88, Al157 1.90", "H161": "N141 1.24", "Al166": "N158 1.88, N162 1.96, Cl167 2.12, Cl169 2.12", "Cl168": "none"}, "bader_charges_e": {"N141": -1.63, "N158": -1.82, "H161": 0.51, "Al166": 2.4, "Cl168": -0.79}, "gap_eV": {"r²SCAN+rVV10": 3.95, "HSE06-D3(BJ)": 4.58}, "dipole_e_Å": -0.91, "other_bonds_since_the_reactants": "N162–Al166 formed"}, {"state": "the path's end", "is": "a minimum", "energy_eV": -1.92, "lengths_Å": {"Al166–N158": 1.86, "N158–H161": 1.65, "Al166–Cl168": 4.43, "H161–Cl168": 3.26, "H161–N141": 1.08}, "stiff_vibrations_per_cm": [1480, 1546, 1679, 2258, 2424, 3402, 3469], "bonded_neighbours_Å": {"N141": "H146 1.02, H161 1.08, H159 1.09, Si88 1.79", "N158": "H160 1.02, Al166 1.86, Al157 1.87", "H161": "N141 1.08", "Al166": "N158 1.86, N162 1.97, Cl169 2.12, Cl167 2.13", "Cl168": "none"}, "bader_charges_e": {"N141": -1.62, "N158": -1.86, "H161": 0.54, "Al166": 2.39, "Cl168": -0.78}, "gap_eV": {"r²SCAN+rVV10": 4.13, "HSE06-D3(BJ)": 4.78}, "dipole_e_Å": -0.98, "other_bonds_since_the_reactants": "N162–Al166 formed"}, {"state": "the surface after the step", "is": "a minimum", "lengths_Å": {"Al166–N158": 1.79}, "stiff_vibrations_per_cm": [1543, 3436, 3503, 3597], "bonded_neighbours_Å": {"N141": "H159 1.01, H146 1.01, Si88 1.72", "N158": "H160 1.01, Al166 1.79, Al157 1.80", "Al166": "N158 1.79, N162 1.96, Cl167 2.13, Cl169 2.17"}, "bader_charges_e": {"N141": -1.65, "N158": -2.03, "Al166": 2.39}, "gap_eV": {"r²SCAN+rVV10": 3.88, "HSE06-D3(BJ)": 4.5}, "band_edges_from_the_vacuum_eV": {"r²SCAN+rVV10": {"highest_filled": -5.57, "lowest_empty": -1.68}, "HSE06-D3(BJ)": {"highest_filled": -6.2, "lowest_empty": -1.7}}, "dipole_e_Å": -0.42, "other_bonds_since_the_reactants": "N162–Al166 formed"}, {"state": "the leaving gas", "is": "a molecule of HCl", "lengths_Å": {"H161–Cl168": 1.28}, "stiff_vibrations_per_cm": [2973], "bonded_neighbours_Å": {"H161": "Cl168 1.28", "Cl168": "H161 1.28"}, "bader_charges_e": {"H161": 0.29, "Cl168": -0.29}, "homo_lumo_gap_eV": {"r²SCAN+rVV10": 7.8, "HSE06-D3(BJ)": 8.31}}]}, "structures": {"about": "Positions in Å of the reacting groups and the atoms that hold them, with the vacuum along +z. The slab is periodic in its plane, so two bonded atoms may be printed a cell apart. The minima and saddles are r²SCAN+rVV10's.", "the path's start": "Si88 3.90 3.98 13.01; N141 4.39 4.75 14.47; H146 5.37 4.69 14.70; Al157 4.43 9.12 14.54; N158 4.52 7.43 15.37; H159 3.82 4.56 15.29; H160 5.44 7.25 15.77; H161 4.24 6.52 15.00; N162 4.28 9.82 16.29; Al166 3.54 7.98 17.03; Cl167 1.68 9.10 17.54; Cl168 2.44 5.99 16.98; Cl169 5.04 7.75 18.57", "saddle 1": "Si88 3.91 3.98 13.02; N141 4.48 4.71 14.47; H146 5.37 4.35 14.80; Al157 4.46 9.11 14.52; N158 4.36 7.48 15.50; H159 3.82 4.75 15.25; H160 5.20 6.93 15.62; H161 3.63 6.76 15.41; N162 4.41 10.00 16.25; Al166 3.90 8.33 17.16; Cl167 1.92 8.90 17.71; Cl168 2.45 5.54 16.79; Cl169 5.35 7.89 18.63", "saddle 2": "Si88 3.87 4.00 12.97; N141 4.36 4.76 14.50; H146 5.33 4.54 14.71; Al157 4.44 8.98 14.47; N158 4.50 7.24 15.22; H159 3.75 4.35 15.27; H160 5.48 7.04 15.46; H161 4.30 5.97 14.78; N162 4.31 9.72 16.28; Al166 3.99 7.89 16.91; Cl167 1.95 7.82 17.47; Cl168 2.43 3.82 16.63; Cl169 5.49 7.45 18.34", "the path's end": "Si88 3.87 3.98 12.95; N141 4.39 4.67 14.52; H146 5.37 4.47 14.71; Al157 4.45 9.01 14.49; N158 4.46 7.29 15.21; H159 3.77 4.23 15.31; H160 5.41 7.00 15.43; H161 4.27 5.73 14.72; N162 4.31 9.78 16.28; Al166 3.99 7.94 16.90; Cl167 1.95 7.89 17.49; Cl168 2.50 3.78 16.63; Cl169 5.50 7.48 18.32"}, "run_times": ["search for the lowest product with the learned potential PET-MAD and D3(BJ), 4 runs (169 to 172 atoms): 489 to 1,091 s each on 16 vCPUs (AMD EPYC, Intel Xeon).", "first guesses at the step's saddles with the learned potential PET-MAD and D3(BJ), 4 runs (169 to 172 atoms): 481 to 975 s each on 16 vCPUs (AMD EPYC, Intel Xeon).", "relaxations with a learned potential, and not DFT, 5 runs (165 to 169 atoms): 32 to 61 s each on one shared H100.", "checks of the proposed structures with the learned potential PET-MAD and D3(BJ), 5 runs (169 to 172 atoms): 61 to 707 s each on 8 vCPUs (AMD EPYC, Intel Xeon).", "r²SCAN+rVV10 relaxation in VASP, with the learned potential PET-MAD choosing the steps (159 atoms): 1,488 s on 16 vCPUs (AMD EPYC).", "r²SCAN+rVV10 single point in VASP, after a rough start in RPBE, 33 runs (159 to 169 atoms): 253 to 577 s each on 32 vCPUs (AMD EPYC, Intel Xeon).", "r²SCAN+rVV10 relaxation of a molecule in VASP, with the learned potential PET-MAD choosing the steps, 4 runs (2 to 13 atoms): 61 to 1,055 s each on 8 vCPUs (AMD EPYC).", "r²SCAN+rVV10 single point of a molecule in VASP, after a rough start in RPBE, 4 runs (2 to 13 atoms): 83 to 161 s each on 8 vCPUs (AMD EPYC).", "r²SCAN+rVV10 relaxation in VASP, with the learned potential PET-MAD choosing the steps, 27 runs (165 to 169 atoms): 333 to 1,122 s each on 32 vCPUs (AMD EPYC, Intel Xeon).", "search for the step's paths with the learned potential PET-MAD and D3(BJ) (169 atoms): 16,466 s on 16 vCPUs (AMD EPYC).", "searches for saddles and their ends with a learned potential, and not DFT, 3 runs (169 atoms): 34 to 347 s each on one shared H100.", "turning groups about their bonds, with no energies: 5 s on 4 vCPUs (AMD EPYC).", "r²SCAN+rVV10 search for saddles and their ends in VASP, with the learned potential PET-MAD choosing the steps (169 atoms): 9,785 s on 32 vCPUs (AMD EPYC).", "rev-vdW-DF2 single point in VASP, after a rough start in RPBE, 8 runs (165 to 169 atoms): 215 to 381 s each on 16 vCPUs (AMD EPYC, Intel Xeon).", "RPBE single point in VASP, after a rough start in RPBE, 8 runs (165 to 169 atoms): 212 to 321 s each on 16 vCPUs (AMD EPYC, Intel Xeon).", "HSE06-D3(BJ) single point in VASP, after a rough start in RPBE, 8 runs (165 to 169 atoms): 559 to 1,404 s each on 32 vCPUs (AMD EPYC, Intel Xeon).", "rev-vdW-DF2 single point of a molecule in VASP, after a rough start in RPBE, 2 runs (2 to 4 atoms): 28 to 33 s each on 8 vCPUs (AMD EPYC).", "RPBE single point of a molecule in VASP, after a rough start in RPBE, 2 runs (2 to 4 atoms): 17 to 21 s each on 8 vCPUs (AMD EPYC).", "HSE06-D3(BJ) single point of a molecule in VASP, after a rough start in RPBE, 2 runs (2 to 4 atoms): 23 to 35 s each on 8 vCPUs (AMD EPYC).", "r²SCAN+rVV10 force constants by finite differences in VASP, 7 runs (165 to 169 atoms): 5,441 to 12,647 s each on 32 vCPUs (AMD EPYC, Intel Xeon).", "r²SCAN+rVV10 force constants by finite differences in VASP, 2 runs (2 to 4 atoms): 278 to 658 s each on 8 vCPUs (AMD EPYC)."]}